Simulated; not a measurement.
{"formula": "Ba2OSe", "space_group": "Pmn2_1", "property": "point defect", "of": {"defect": "Se vacancy"}, "method": {"name": "DD-RSH-CAM supercell at one k-point, with the atoms held where r²SCAN+rVV10 left them after a search in PBEsol, and corrected for its size", "program": "VASP 6.6.1, with our DFT code for the band gap and the permittivities, and pydefect 0.10.1 for the correction", "known_error": "Seven anion vacancies' levels were 0.2 eV from measured ones on average."}, "notes": ["Charges from +2 to 0 were calculated, in a supercell of 48 atoms whose images lie 10.7 Å apart. There, at one mean-value k-point, away from Γ, VASP relaxed five defect structures with PBEsol, and then, with r²SCAN+rVV10, the best at each charge that the defect held. A relaxation stops, often at its first step in the second functional, once it is predicted to gain under 4 meV more in the first or 8 meV in the second, and that gain is counted. One that runs out of steps may have up to 50 meV left. The size correction (after Kumagai and Oba) uses a static permittivity of 13 to 22 by axis.", "In our tests on nine oxides of Zn, Cd or main-group metals, DD-RSH-CAM's gap was always wider than the measured one, by 0.7 eV on average. So this gap may be too wide, and levels may lie nearer one edge or both than is given.", "The remaining notes are on the crystal's structure and ground state.", "The gap in r²SCAN+rVV10 is typically 20 to 30% too narrow, by our tests."], "caution": "Some of these results are doubtful; see the notes after them.", "values": {"host_band_gap_eV": 3.63, "stable_charges": [2, 1, 0], "further_charges_may_be_stable": true, "transition_levels": [{"charges": "+2/+1", "above_valence_band_eV": 2.07, "below_conduction_band_eV": 1.56}, {"charges": "+1/0", "above_valence_band_eV": 3.05, "below_conduction_band_eV": 0.58}]}, "structure": {"cell": {"a": 4.107, "b": 8.483, "c": 6.553}, "sites": [["Ba", "2a", 0, 0.07, 0], ["Ba", "2a", 0, 0.6508, 0.0856], ["O", "2a", 0, 0.1251, 0.6207], ["Se", "2a", 0, 0.6479, 0.5933]], "relaxed_in": "r²SCAN+rVV10", "starting_structure": "a calculated one from the Open Quantum Materials Database"}, "ground_state": {"method": "r²SCAN+rVV10", "program": "our DFT code", "energy_above_hull_meV_per_atom": 104, "magnetic_order": "none"}, "notes_on_the_results": {"notes": ["VASP then ran DD-RSH-CAM on three of the defect's structures and on the perfect cell, with the atoms held. Those are the states that were stable in r²SCAN or might become so, and the hybrid hasn't tested any other charge. The valence-band top is the perfect cell's highest level, moved by r²SCAN's step from its k-point to the true top, and the gap of 3.6 eV is DD-RSH-CAM's by our DFT code. DD-RSH-CAM's share of exact exchange falls from 100% at short range to 22% at long range, which is the inverse of the crystal's electronic permittivity, and is half way between at 0.4 Å.", "As the Fermi level rises through the gap, the defect's charge goes from +2 to +1, then 0. (+2/+1) lies 2.07 eV above the valence-band top and 1.56 eV below the conduction-band bottom. (+1/0) lies 3.05 eV above the valence-band top and 0.58 eV below the conduction-band bottom. No negative state was found to be stable in the gap.", "Counting from the valence-band top, the study from r²SCAN+rVV10's energies, in HSE06's gap of 2.9 eV, has (+2/+1) at 1.47 eV; (+1/0) at 2.59 eV. That puts (+2/+1) 1.43 eV and (+1/0) 0.31 eV below HSE06's conduction-band bottom.", "At a charge of +2, its 6 nearest Ba (at first 3.21 to 3.33 Å away) move about 0.15 Å outwards. At a charge of +1, with one unpaired electron and 73% of the atoms' spin on six Ba, its 6 nearest Ba (at first 3.21 to 3.33 Å away) move by under 0.05 Å on average. At a charge of 0, its 6 nearest Ba (at first 3.21 to 3.33 Å away) move about 0.05 Å inwards.", "No run was made at a negative charge, since the search stops where PBEsol shows no level of the defect's own for more electrons, so such a state isn't ruled out.", "The remaining notes are on the crystal's structure and ground state.", "Another structure of this formula, one built by analogy with a form of Ba₂OTe, in space group P4/nmm, lies 75 meV per atom below the crystal."]}, "run_times": {"this_property": ["Our DFT code, r²SCAN DFPT permittivity and Born charges with their ground state (8 atoms, 72 k-points, further k-points of its own for the field's response): 21 s on 16 vCPUs (Intel Xeon).", "Our DFT code, RPA@r²SCAN dielectric matrix at one q-point with its ground state (8 atoms, 2 k-points, 952 empty bands, 150 eV screening cutoff): 12 s on 16 vCPUs (Intel Xeon).", "Our DFT code, DD-RSH-CAM single point (8 atoms, 54 k-points): 36 s on 16 vCPUs (Intel Xeon).", "Our DFT code, DD-RSH-CAM's screened stand-in single point with band energies (8 atoms, 54 k-points, bands at 4 k-points): 2.4 min on 16 vCPUs (Intel Xeon).", "Our DFT code, r²SCAN single point, 2 runs (8 atoms): 15 s (54 k-points) and 27 s (168 k-points) on 4 vCPUs (Intel Xeon).", "Our DFT code, r²SCAN single point with band energies, 3 runs (8 atoms): from 15 s (54 k-points, bands at 4 k-points) to 45 s (54 k-points, bands at 84 k-points) on 4 vCPUs (Intel Xeon), summing to 77 s.", "Our DFT code, HSE06 single point with band energies (8 atoms, 54 k-points, bands at 4 k-points): 80 s on 16 vCPUs (Intel Xeon).", "Our DFT code, r²SCAN DFPT Γ-point phonons, permittivity and Born charges with their ground state (8 atoms, 72 k-points, further k-points of its own for the field's response): 55 s on 16 vCPUs (Intel Xeon).", "pydefect, finite-size charge corrections, 7 runs: 2 s each on 4 vCPUs, summing to 14 s.", "Its runs, timed or not, include those on the perfect crystal, and the semilocal search for the defect's structures."]}}